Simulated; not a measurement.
{"formula": "BiCu3O2(SeO3)2Cl", "space_group": "Pmn2_1", "property": "relaxed structure and ground state", "method": {"name": "PBEsol", "program": "dft", "in_general": "The crystal is relaxed with density functional theory in a plane-wave PAW code, using PBEsol, a GGA functional, with spin. DFT starts from a learned potential's guess (PET-MAD or PET-OMat) where that lies near the starting structure, and from the starting structure too where the guess goes far. A few collinear magnetic orders are tried wherever a moment survives, and the relaxation keeps the starting symmetry unless such an order lowers it. All this is at 0 K, for perfectly ordered crystals, without zero-point energy, spin–orbit coupling, a Hubbard U or long-range dispersion forces.", "caveats": ["Spin–orbit coupling, which is left out, may narrow or close this gap. In our tests on 266 insulators with bismuth, pooled over methods from PBE and r²SCAN to hybrids and G₀W₀, it took 0.45 eV off the gap in the median, and up to 1.7."]}, "caution": "Some of these results are doubtful; see the notes after them.", "values": {"volume_Å3_per_atom": 14.69, "density_g_per_cm3": 5.43, "formation_energy_eV_per_atom": -0.829, "band_gap_eV": 0.54, "least_direct_gap_eV": 0.59, "magnetic_order": "antiferromagnetic", "net_spin_moment_μB_per_formula_unit": 0.0, "largest_atomic_spin_moment_μB": 0.55}, "structure": {"cell": {"a": 6.312, "b": 7.216, "c": 9.678}, "sites": [["Bi", "2a", 0, 0.2483, 0], ["Cu", "2a", 0, 0.7935, 0.0019], ["Cu", "4b", 0.2402, 0.0111, 0.2608], ["Se", "2a", 0, 0.6061, 0.6946], ["Se", "2a", 0, 0.6095, 0.3064], ["Cl", "2a", 0, 0.1511, 0.462], ["O", "2a", 0, 0.5874, 0.1312], ["O", "2a", 0, 0.5873, 0.8696], ["O", "2a", 0, 0.987, 0.8671], ["O", "2a", 0, 0.9894, 0.1378], ["O", "4b", 0.2111, 0.7534, 0.666], ["O", "4b", 0.2141, 0.7558, 0.3312]], "relaxed_in": "PBEsol", "starting_structure": "a measured one from the Crystallography Open Database", "before_relaxation": {"space_group": "Pmmn", "origin_choice": 2, "cell": {"a": 6.354, "b": 9.63, "c": 7.22}, "sites": [["Bi", "2a", 0.25, 0.25, 0.2416], ["Cu", "2a", 0.25, 0.25, 0.7922], ["Cu", "4c", 0, 0, 0], ["Se", "4e", 0.25, 0.557, 0.6096], ["Cl", "2b", 0.25, 0.75, 0.1488], ["O", "4e", 0.25, 0.1113, 0.9941], ["O", "4e", 0.25, 0.1173, 0.5872], ["O", "8g", 0.0409, 0.5836, 0.7552]]}}, "measured": ["The calculation began from the structure of COD 9001309 (Pring et al., American Mineralogist 75, 1421, 1990)."], "notes_on_the_results": {"notes": ["Relaxed BiCu₃O₂(SeO₃)₂Cl: space group Pmn2_1, 30 atoms in the primitive cell, 14.69 Å³ per atom, 5.43 g/cm³", "The crystal began in space group Pmmn with 30 atoms in the primitive cell, and lost some of that symmetry.", "Neighbours: Bi has 8 O (6 at 2.28 to 2.43 and 2 at 2.75 to 2.76 Å). Cu1 has 4 O at 1.91 to 1.96 Å, 2 Cu at 3.18 Å and 2 Cl at 3.20 Å [CuO₄ square, angles 81 to 97°]. Cu2 has 4 O at 1.93 to 1.97 Å and 1 Cl at 2.67 Å [CuO₄Cl square pyramid]. Se1 and Se2 have 3 O at 1.70 to 1.73 Å [SeO₃ trigonal pyramid]. Cl has 4 Cu (2 at 2.67 and 2 at 3.20 Å, the nearest two 69° apart). O1 and O2 have 1 Se at 1.70 Å, 1 Cu at 1.94 to 1.96 Å (Se–O–Cu 125 to 126°) and 1 Bi at 2.75 to 2.76 Å. O3 and O4 have 3 Cu at 1.91 to 1.94 Å and 1 Bi at 2.28 to 2.30 Å. O5 and O6 have 1 Se at 1.73 Å, 1 Cu at 1.96 to 1.97 Å (Se–O–Cu 126°) and 1 Bi at 2.43 Å. The shortest Cu–Cu distance is 3.03 Å, Cu–Se 3.23 Å and Bi–Cu 3.28 Å.", "The strongest bonds, judged by their lengths, form layers, and the shortest contact between those is Bi–O at 2.75 Å.", "Formation energy: −0.829 eV per atom, from rhombohedral Bi (space group R-3m), fcc Cu (space group Fm-3m), trigonal Se (space group P3_121), Cl₂ molecules and O₂ molecules.", "Magnetism: antiferromagnetic, with no net moment. Spins are parallel out to 3.28 Å, and opposed in all of the Cu1–Cu2 pairs at 3.32 Å. The spins form (012) layers 1.1 to 1.7 Å apart, three up and three down. The moments within atomic spheres, whose radii are about 0.4 of each atom's shortest bond and so grow with it, are Cu1 ±0.53, Cu2 ±0.55, O4 ±0.07, O3 ±0.24, O1 ±0.04, O2 ±0.05, O5 ±0.06, O6 ±0.05 μB.", "This is the lowest state found from 19 collinear starts. On the structure relaxed from parallel spins, rougher runs with fewer k-points give the states these energies in meV per Cu, by the share of Cu–Cu pairs that are opposed: this order (none at 3.15 Å, half at 3.24 Å, half at 6.41 Å, all at 6.49 Å and none at 7.15 Å), −3.0; none at 3.15 Å, half at 3.24 Å, half at 6.41 Å, none at 6.49 Å and none at 7.15 Å, −2.9; none at 3.15 Å, half at 3.24 Å, half at 6.41 Å, all at 6.49 Å and all at 7.15 Å, −2.6; none at 3.15 Å, none at 3.24 Å, all at 6.41 Å, none at 6.49 Å and all at 7.15 Å, −0.6; parallel, 0; all at 3.15 Å, half at 3.24 Å, half at 6.41 Å, none at 6.49 Å and none at 7.15 Å, +8.5. With each relaxed and with the full k-points, this state lies 13.7 meV per Cu below parallel spins. The list leaves out further states, from +2.5 up.", "By our own fit to the orders' energies, the couplings compete. So a non-collinear order, which this search leaves out, may be lower on the undistorted crystal, although this order's distortion can make up for that.", "This order ends lower than in the list, after a relaxation that shifts atoms by up to 0.36 Å.", "Band gap (PBEsol): 0.54 eV, indirect. The least direct gap is 0.59 eV. That is in the zone of the magnetic cell, which is twice as large as the crystal's primitive cell and folds its bands. Spin–orbit coupling, which is left out, may narrow or close this gap. In our tests on 266 insulators with bismuth, pooled over methods from PBE and r²SCAN to hybrids and G₀W₀, it took 0.45 eV off the gap in the median, and up to 1.7."], "on_the_method": {"caveats": ["By our own fit to the orders' energies, the couplings compete. So a non-collinear order, which this search leaves out, may be lower on the undistorted crystal, although this order's distortion can make up for that."]}}, "run_times": {"this_calculation": ["The learned potential PET-MAD, first guess at the structure, which DFT may not use (30 atoms): 13 s on 4 vCPUs (AMD EPYC).", "PBEsol single point, 6 runs (30 atoms): from 17 s (36 k-points, light settings) to 63 s (36 k-points, spin-polarised, light settings) on 4 vCPUs, summing to 3.9 min.", "PBEsol single point, 17 runs (spin-polarised): from 9 s to 36 s (both of those: 30 atoms, 36 k-points, light settings) on 16 vCPUs, summing to 5.3 min.", "PBEsol relaxation, 6 runs (spin-polarised): from 14 s (30 atoms, 90 k-points, 2 steps) to 3.2 min (60 atoms, 24 k-points, 10 steps) on 16 vCPUs (AMD EPYC), summing to 5.9 min.", "PBEsol single point with band energies, 3 runs (60 atoms, 48 k-points, spin-polarised): from 64 s (bands at 6 k-points) to 3.4 min (bands at 63 k-points) on 16 vCPUs, summing to 7.5 min.", "Together these used 5.3 vCPU-hours."]}}